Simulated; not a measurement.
{"formula": "LuAlSi", "space_group": "Cmcm", "property": "plasma frequency and Fermi velocity", "method": {"name": "r²SCAN", "program": "The DFT code and BoltzTraP2 26.3.1", "known_error": "In our tests on 28 metals, its plasma frequencies missed the measured ones by 13% in the median and were mostly too high, most of all in the magnets Fe and FeSn, at 1.7 and 2.6 times the measured."}, "notes": ["BoltzTraP2 interpolated the bands from 808 irreducible k-points. The sums over the Fermi surface are at 300 K, without spin–orbit coupling. The plasma frequency is Drude's, unscreened. All electrons are taken to have one mean free path λ, which isn't calculated. Correlations that make electrons heavier are left out."], "structure": {"cell": {"a": 3.941, "b": 9.996, "c": 5.586}, "sites": [["Lu", "4c", 0, 0.305, 0.25], ["Al", "4a", 0, 0, 0], ["Si", "4c", 0, 0.6019, 0.25]], "relaxed_in": "r²SCAN", "starting_structure": "a calculated one from the Materials Project"}, "values": {"plasma_frequency_eV": 4.5, "rms_fermi_velocity_1e5_m_per_s": 7.37, "resistivity_times_mean_free_path_1e-16_ohm_m2": 18.8, "lowest_plasma_frequency_eV": 3.39, "highest_plasma_frequency_eV": 5.31, "resistivity_times_mean_free_path_along_best_axis_1e-16_ohm_m2": 12.9, "resistivity_times_mean_free_path_along_worst_axis_1e-16_ohm_m2": 30.6}, "ground_state": {"method": "r²SCAN", "program": "dft", "energy_above_hull_meV_per_atom": 0, "magnetic_order": "none"}, "notes_on_the_results": {"notes": ["The plasma frequency is 5.31 eV along a, 4.59 along c and 3.39 along b, with a root mean square of 4.50. On their own k-mesh, these sums have 0.26 states per eV and atom at the Fermi level.", "The resistivity times λ is 12.9 × 10⁻¹⁶ Ω m² along a, 20.3 along c and 30.6 along b, with a harmonic mean of 18.8."]}, "run_times": {"this_property": ["r²SCAN single point with band energies (6 atoms, 384 k-points, bands at 120 k-points): 11 s on 4 vCPUs (AMD EPYC).", "r²SCAN single point with band energies, 4 runs (6 atoms, 384 k-points): from 5 s (bands at 320 k-points) to 12 s (bands at 808 k-points) on 16 vCPUs (AMD EPYC), summing to 33 s.", "BoltzTraP2, band interpolation and Boltzmann transport, 3 runs (6 atoms, 4 bands): from 10 s (120 irreducible k-points) to 10 s (808 irreducible k-points) on 4 vCPUs (Intel Xeon), summing to 30 s.", "Together these used 12 vCPU-minutes."]}}